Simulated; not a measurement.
{"formula": "RhAu2Zn5", "space_group": "I4/mmm", "property": "plasma frequency and Fermi velocity", "method": {"name": "r²SCAN", "program": "The DFT code and BoltzTraP2 26.3.1", "known_error": "In our tests on 28 metals, its plasma frequencies missed the measured ones by 13% in the median and were mostly too high, most of all in the magnets Fe and FeSn, at 1.7 and 2.6 times the measured."}, "notes": ["BoltzTraP2 interpolated the bands from 1066 irreducible k-points. The sums over the Fermi surface are at 300 K, without spin–orbit coupling. The plasma frequency is Drude's, unscreened. All electrons are taken to have one mean free path λ, which isn't calculated. Correlations that make electrons heavier are left out."], "structure": {"cell": {"a": 4.012, "c": 14.533}, "sites": [["Rh", "2a", 0, 0, 0], ["Au", "4e", 0, 0, 0.2399], ["Zn", "2b", 0, 0, 0.5], ["Zn", "8g", 0, 0.5, 0.1182]], "relaxed_in": "r²SCAN", "starting_structure": "a calculated one from the Alexandria database"}, "values": {"plasma_frequency_eV": 6.63, "rms_fermi_velocity_1e5_m_per_s": 9.82, "resistivity_times_mean_free_path_1e-16_ohm_m2": 11.4, "lowest_plasma_frequency_eV": 5.17, "highest_plasma_frequency_eV": 7.25, "resistivity_times_mean_free_path_along_best_axis_1e-16_ohm_m2": 9.6, "resistivity_times_mean_free_path_along_worst_axis_1e-16_ohm_m2": 18.0}, "ground_state": {"method": "r²SCAN", "program": "dft", "energy_above_hull_meV_per_atom": 34, "magnetic_order": "none"}, "notes_on_the_results": {"notes": ["The plasma frequency is 7.25 eV in the ab plane and 5.17 along c, with a root mean square of 6.63. On their own k-mesh, these sums have 0.25 states per eV and atom at the Fermi level.", "The resistivity times λ is 9.60 × 10⁻¹⁶ Ω m² in the ab plane and 18.0 along c, with a harmonic mean of 11.4."]}, "run_times": {"this_property": ["r²SCAN single point with band energies, 2 runs (8 atoms, 400 k-points): 13 s (bands at 87 k-points) and 18 s (bands at 161 k-points) on 4 vCPUs (AMD EPYC).", "r²SCAN single point with band energies, 5 runs (8 atoms, 400 k-points): from 10 s (bands at 320 k-points) to 18 s (bands at 1,066 k-points) on 16 vCPUs (AMD EPYC), summing to 64 s.", "BoltzTraP2, band interpolation and Boltzmann transport, 4 runs (8 atoms, 5 bands): from 10 s (525 irreducible k-points) to 22 s (1,066 irreducible k-points) on 4 vCPUs (AMD EPYC), summing to 58 s.", "Together these used 23 vCPU-minutes."]}}